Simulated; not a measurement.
{"formula": "Ag2NiCr2Se6", "space_group": "C2/m", "property": "electric field gradients and quadrupole couplings", "method": {"name": "r²SCAN", "program": "our DFT code", "known_error": "In our tests on 74 crystals, none a known magnet or with a U, 83 quadrupole couplings lay typically 10% from the measured ones, but small ones can be far off, and in four salts with nearly degenerate d orbitals Fe's Mössbauer splittings were mostly 1.6 to 3 times too large."}, "notes": ["The gradients are for atoms at rest. Vzz is the tensor's principal value of largest size. A coupling is the size of eQVzz/h, for the isotope's tabulated quadrupole moment Q (Stone, IAEA, INDC(NDS)-0833, 2021). A site's number counts its element's sites in the structure's order.", "The gradient at Ni is less sure than the known error says. In our repeats of gradients over 0.3 × 10²¹ V/m² that passed our other checks, our DFT code's and VASP's sizes differed by over a quarter at 17 of 48 sites of Ni and 12 of 44 of Ir, against 4% of all others.", "The gradients are those of the magnetic state, whose order, uneven filling of the orbitals or slight distortion can give a site a gradient or an asymmetry that the structure's symmetry forbids. Where it makes a site's atoms differ, the largest is given. An NQR line leaves out the hyperfine field of that order, which would split it.", "The remaining notes are on the crystal's structure and ground state.", "r²SCAN can give a metal moments that are too large, or that the real one lacks, and can choose the wrong order."], "caution": "Some of these results are doubtful; see the notes after them.", "values": {"sites": {"Ag": {"Vzz_1e21_V_per_m2": -3.48, "asymmetry": 0.19}, "Ni": {"Vzz_1e21_V_per_m2": 1.04, "asymmetry": 0.2, "isotope": "61Ni", "quadrupole_coupling_size_MHz": 4.07, "highest_NQR_line_MHz": 2.05}, "Cr": {"Vzz_1e21_V_per_m2": 1.56, "asymmetry": 0.08, "Vzz_axis": "at 78° to its shortest bond (to Se)", "isotope": "53Cr", "quadrupole_coupling_size_MHz": 5.67, "highest_NQR_line_MHz": 2.84}, "Se1": {"Vzz_1e21_V_per_m2": 13.6, "asymmetry": 0.04}, "Se2": {"Vzz_1e21_V_per_m2": 18.2, "asymmetry": 0.49}}}, "structure": {"cell": {"a": 6.316, "b": 10.819, "c": 6.885, "beta": 106.41}, "sites": [["Ag", "4g", 0, 0.173, 0], ["Ni", "2c", 0, 0, 0.5], ["Cr", "4h", 0, 0.3341, 0.5], ["Se", "4i", 0.248, 0, 0.2923], ["Se", "8j", 0.2237, 0.1617, 0.7071]], "relaxed_in": "r²SCAN", "starting_structure": "a calculated one from the Alexandria database"}, "ground_state": {"method": "r²SCAN", "program": "our DFT code", "energy_above_hull_meV_per_atom": 47, "magnetic_order": "antiferromagnetic"}, "notes_on_the_results": {"notes": ["By Löwdin's projections, Cr's d orbitals hold 4.73 electrons, and dxy + dx²−y² − (dxz + dyz)/2 − dz² is +0.03, with z along the axis of Vzz. These counts move charge from anions to cations, so they compare only between sites with like neighbours, and to about 0.03 electron. A positive imbalance makes Vzz more positive, but uneven p orbitals, which aren't counted, often outweigh it.", "At Ag, Ni, Se1 and Se2, a coarser mesh of k-points may change the gradient by up to a quarter, or by 0.04 × 10²¹ V/m² where it is small.", "The remaining notes are on the crystal's structure and ground state.", "The ground state's bands, in r²SCAN, touch or overlap only slightly, and that functional can close a real gap."]}, "run_times": {"this_property": ["Our DFT code, r²SCAN single point with electric field gradients, 2 runs (22 atoms, spin-polarised): 70 s (224 k-points) and 1.9 min (440 k-points) on 16 vCPUs (AMD EPYC).", "Our DFT code, r²SCAN single point (22 atoms, 224 k-points, spin-polarised): 1.7 min on 16 vCPUs (AMD EPYC).", "Together these used 76 vCPU-minutes."]}}